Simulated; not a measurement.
{"formula": "HfTi2Ni2Pd2As4", "space_group": "Pm", "property": "Seebeck coefficient against doping and temperature", "of": {"carriers": "holes"}, "method": {"name": "Boltzmann equation at a constant relaxation time, on HSE06's bands with spin–orbit coupling, as our own script fitted them to its levels and r²SCAN's", "program": "The DFT code and BoltzTraP2 26.3.1", "known_error": "In our tests on five undoped semimetals at 300 K, it had the wrong sign in two, and missed the measured coefficients by 8 to 79 μV/K, while it gave another, Fe₂VAl, a false gap of about 1 eV. In later tests with the DFT code on ScAs and WSi₂, whose bands overlap by over 1 eV, it had the right signs, and missed their small coefficients by up to 7 μV/K. Our only test on a doped crystal whose bands overlap by over 0.1 eV in r²SCAN was Cu₃SbSe₄, which is really a semiconductor, and there it missed measured coefficients by up to 370 μV/K."}, "notes": ["BoltzTraP2 interpolated the bands from 641 k-points that symmetry leaves distinct, and misses further points near the edges by about 4 meV.", "Each mass is that of one parabolic band with as many holes and the same conductivity or Seebeck coefficient. Those are of the holes alone, and count the undoped crystal's own among them.", "The values without an axis are for grains of all orientations side by side. In so low a symmetry the axes are the conductivity's principal ones, which are found anew at each doping and temperature.", "While one sign of carrier conducts, the coefficient depends on how the relaxation time changes with energy, and not on its length. The second set of values has scattering in proportion to the density of states, which in doped crystals missed measurements by more, nearly always falling short, and sometimes had the wrong sign. Among undoped semimetals it had the measured sign in CoSi, NbP, NbAs, TaAs and ScAs, but on r²SCAN's bands not in Fe₂VAl.", "Doping only moves the Fermi level in the static crystal's bands, which is crude at 10²¹ per cm³. Phonon drag and polarons are left out, and whether the crystal can be so doped or so heated isn't calculated."], "caution": "Some of these results are doubtful; see the notes after them.", "structure": {"cell": {"a": 6.364, "b": 3.791, "c": 7.304, "beta": 90.6}, "sites": [["Hf", "1a", 0, 0, 0], ["Ti", "1b", 0.0756, 0.5, 0.6126], ["Ti", "1b", 0.5637, 0.5, 0.4907], ["Ni", "1a", 0.9202, 0, 0.3645], ["Ni", "1b", 0.1605, 0.5, 0.2549], ["Pd", "1a", 0.3819, 0, 0.7416], ["Pd", "1b", 0.6832, 0.5, 0.8767], ["As", "1a", 0.2957, 0, 0.4035], ["As", "1a", 0.794, 0, 0.6621], ["As", "1b", 0.2872, 0.5, 0.9471], ["As", "1b", 0.776, 0.5, 0.2073]], "relaxed_in": "r²SCAN", "starting_structure": "a calculated one from the Open Quantum Materials Database"}, "values": {"net_doping_per_cm3": [1e+18, 1e+19, 1e+20, 1e+21], "seebeck_coefficient_microvolt_per_K": {"300 K": [-14, -13, -3, 43], "600 K": [-9, -8, 5, 56], "900 K": [-2, -1, 8, 52]}, "seebeck_coefficient_with_scattering_by_density_of_states_microvolt_per_K": {"300 K": [-4, -4, -11, 20], "600 K": [1, 1, -1, 24], "900 K": [12, 12, 12, 22]}, "seebeck_coefficient_by_axis_microvolt_per_K": {"best conducting": {"300 K": [-12, -11, -3, 55], "600 K": [11, 12, 26, 71], "900 K": [32, 33, 41, 70]}, "second": {"300 K": [-14, -12, 6, 26], "600 K": [-38, -36, -21, 37], "900 K": [-46, -46, -36, 31]}, "third": {"300 K": [-20, -20, -20, 8], "600 K": [-22, -22, -16, 5], "900 K": [-34, -33, -29, -11]}}, "conductivity_over_relaxation_time_1e18_per_ohm_m_s": {"300 K": [14, 14, 14, 29], "600 K": [17, 17, 17, 28], "900 K": [21, 21, 21, 28]}, "conductivity_over_relaxation_time_by_axis_1e18_per_ohm_m_s": {"best conducting": {"300 K": [23, 23, 22, 57], "600 K": [27, 27, 27, 55], "900 K": [33, 33, 34, 54]}, "second": {"300 K": [12, 12, 12, 21], "600 K": [15, 15, 15, 20], "900 K": [19, 18, 18, 20]}, "third": {"300 K": [7.5, 7.5, 6.9, 9.9], "600 K": [8.3, 8.3, 8.1, 9.0], "900 K": [9.6, 9.6, 9.4, 9.0]}}, "undoped_seebeck_coefficient_microvolt_per_K": {"300 K": -14, "600 K": -10, "900 K": -2}, "undoped_seebeck_coefficient_with_scattering_by_density_of_states_microvolt_per_K": {"300 K": -4, "600 K": 1, "900 K": 12}, "undoped_seebeck_coefficient_by_axis_microvolt_per_K": {"best conducting": {"300 K": -12, "600 K": 11, "900 K": 32}, "second": {"300 K": -14, "600 K": -38, "900 K": -47}, "third": {"300 K": -20, "600 K": -23, "900 K": -34}}, "undoped_conductivity_over_relaxation_time_1e18_per_ohm_m_s": {"300 K": 14, "600 K": 17, "900 K": 21}, "undoped_conductivity_over_relaxation_time_by_axis_1e18_per_ohm_m_s": {"best conducting": {"300 K": 23, "600 K": 27, "900 K": 33}, "second": {"300 K": 12, "600 K": 15, "900 K": 19}, "third": {"300 K": 7.6, "600 K": 8.3, "900 K": 9.6}}, "undoped_carriers_of_each_sign_per_cm3": {"300 K": 1.2e+20, "600 K": 2e+20, "900 K": 3.3e+20}, "fermi_level_below_the_valence_band_top_eV": {"300 K": [0.12, 0.12, 0.15, 0.3], "600 K": [0.12, 0.13, 0.14, 0.3], "900 K": [0.13, 0.13, 0.15, 0.29]}, "conductivity_mass_in_electron_masses": {"300 K": [0.52, 0.53, 0.58, 0.97], "600 K": [0.7, 0.7, 0.73, 1.0], "900 K": [0.89, 0.89, 0.91, 1.2]}, "seebeck_mass_in_electron_masses": {"300 K": [0.67, 0.67, 0.71, 1.5], "600 K": [0.91, 0.91, 0.95, 1.1], "900 K": [1.0, 1.0, 1.0, 0.99]}, "highest_power_factor_over_relaxation_time_1e10_W_per_m_K2_s": {"300 K": 5.8, "600 K": 8.8, "900 K": 7.5}, "doping_at_that_power_factor_per_cm3": {"300 K": 8e+20, "600 K": 9e+20, "900 K": 1e+21}, "seebeck_coefficient_at_that_power_factor_microvolt_per_K": {"300 K": 49, "600 K": 57, "900 K": 52}, "overlap_of_these_bands_eV": 0.22}, "ground_state": {"method": "r²SCAN", "program": "dft", "energy_above_hull_meV_per_atom": 7, "magnetic_order": "none"}, "notes_on_the_results": {"notes": ["The bands are r²SCAN's, corrected by a fit to HSE06's own levels at 57 k-points. Near the edges the fit misses a point that is left out of it by about 19 meV, on average.", "The bands have an overlap of 0.22 eV, against an overlap of 0.15 eV in r²SCAN with spin–orbit coupling. A narrow gap or an overlap can change much with the method, and these results with it.", "Within 0.3 eV of their top, the valence bands have maxima at a point near k = (0.42, 0, 0.08) (2 valleys). Here k is in the reciprocal axes of the conventional cell. Valleys with a barrier of under 15 meV between them count as one.", "If the real crystal has a gap, even HSE06 may leave it too narrow or closed, since the structure was relaxed without one, which can move the bonds that set it.", "The undoped crystal's own electrons and holes change the coefficient by 10 μV/K or more up to 10²⁰ per cm³ at 300 K, up to 10²¹ at 600 K and up to 10²¹ at 900 K, and the second set's often at heavier doping and lower temperature too. Those values, of which some even have their sign reversed, hang on the overlap, and on giving electrons and holes the same relaxation time.", "The undoped values hang on the overlap, and the coefficient above all on the assumption that electrons and holes have the same relaxation time. At 600 and 900 K the two sets disagree even in its sign, so the bands alone don't settle it.", "The highest power factor is sought among the dopings of 10¹⁷ to 10²¹ per cm³ that give the coefficient the carriers' own sign, and leave the Fermi level within 0.5 eV of the overlap. At 900 K it is still rising at one of those limits. At 300, 600 and 900 K its coefficient is under 100 μV/K in size, so the carriers' own conduction of heat would leave a poor thermoelectric.", "The remaining notes are on the crystal's structure and ground state.", "The ground state's bands, in r²SCAN, touch or overlap only slightly, and that functional can close a real gap."]}, "run_times": {"this_property": ["r²SCAN+SOC single point with band energies, 14 runs (11 atoms, 288 k-points): from 48 s (bands at 64 k-points) to 3.3 min (bands at 70 k-points) on 16 vCPUs, summing to 27 min.", "Gaussian-process model of a hybrid's correction to the bands, 4 runs: 4 to 10 s each on 4 vCPUs (Intel Xeon), summing to 24 s.", "HSE06+SOC single point with band energies, 7 runs (11 atoms, 45 k-points, bands at 6 k-points, light settings): 1.8 to 6.5 min each on 32 vCPUs, summing to 24 min.", "BoltzTraP2, band interpolation and Boltzmann transport (11 atoms, 20 bands, 641 irreducible k-points): 39 s on 4 vCPUs (Intel Xeon).", "BoltzTraP2, band interpolation and search for valleys (11 atoms, 20 bands, 641 irreducible k-points): 25 s on 4 vCPUs (Intel Xeon).", "Together these used 20 vCPU-hours."]}}